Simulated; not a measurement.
{"formula": "EuCdB5O10", "space_group": "P2_1/c", "property": "a calculation that gave no result", "of": {"calculation": "the spins' linear response", "settings": {"transition": "Curie", "functional": "r2SCAN+U"}}, "method": {"name": "the spins' linear response, for the crystal as relaxed in r²SCAN", "program": "dft"}, "notes": ["The remaining notes are on the crystal's structure and ground state.", "r²SCAN puts Eu's filled 4f levels too high, which narrows the gap of a compound of divalent Eu or closes it, and its volume can be 5% too small. It also binds trivalent Eu too weakly, by about 0.6 eV for each Eu atom beyond its usual error, in our test against measurement.", "Beside the open 4f shell of trivalent Ce, Eu or Yb, the gap in r²SCAN usually opens at the 4f levels, and was 4 to 8 times too narrow in our tests on five oxides.", "r²SCAN can choose the wrong magnetic order, or give one to a crystal that really has none."], "caution": "The crystal's structure or ground state is in some doubt; see the notes after the results.", "structure": {"cell": {"a": 8.64, "b": 7.885, "c": 12.693, "beta": 131.22}, "sites": [["Eu", "4e", 0.0409, 0.1786, 0.2378], ["Cd", "4e", 0.4735, 0.5938, 0.8718], ["B", "4e", 0.0783, 0.6752, 0.5956], ["B", "4e", 0.1446, 0.6066, 0.9903], ["B", "4e", 0.2788, 0.0286, 0.0572], ["B", "4e", 0.3329, 0.5738, 0.2491], ["B", "4e", 0.4683, 0.1767, 0.9051], ["O", "4e", 0.0199, 0.7337, 0.9737], ["O", "4e", 0.1002, 0.1114, 0.9249], ["O", "4e", 0.1237, 0.5623, 0.8783], ["O", "4e", 0.1863, 0.7062, 0.2187], ["O", "4e", 0.2215, 0.535, 0.6376], ["O", "4e", 0.2898, 0.5335, 0.1182], ["O", "4e", 0.3059, 0.0813, 0.7977], ["O", "4e", 0.3329, 0.62, 0.5118], ["O", "4e", 0.4114, 0.1683, 0.4192], ["O", "4e", 0.4574, 0.1384, 0.1467]], "relaxed_in": "r²SCAN", "starting_structure": "a measured one from the Crystallography Open Database"}, "ground_state": {"method": "r²SCAN", "program": "dft", "energy_above_hull_meV_per_atom": 0, "magnetic_order": "ferromagnetic", "kind_of_order_is_decided_in_this_method": false}, "notes_on_the_results": {"notes": ["The calculation in r²SCAN+U (U = 5.4 eV on Eu) gave no ordering temperature. The response couldn't be completed, as happens where a moment dies on the finer mesh or the state is unstable, so there are no values.", "The remaining notes are on the crystal's structure and ground state.", "Its Eu has a moment of about 6 μB, which marks it as trivalent, or nearly so. The real trivalent ion has no moment in its ground state, since its orbital moment, which is left out here, cancels its spin. r²SCAN also puts its one empty majority-spin 4f level at or just above the Fermi level, which closes any real gap or makes it far too narrow.", "The magnetic order is undecided, since the lowest states are too close to rank with confidence."]}, "run_times": {"this_calculation": ["r²SCAN+U single point (68 atoms, 24 k-points, spin-polarised, light settings): 24 s on 16 vCPUs (AMD EPYC).", "r²SCAN+U single point with exchange couplings, stopped by an error (68 atoms, 36 k-points, spin-polarised): 11 min on 32 vCPUs (AMD EPYC).", "Together these used 6.2 vCPU-hours."]}}